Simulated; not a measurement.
{"material": "amorphous C₆₂Si₃₈ at 2.567 g/cm³", "family": "covalent amorphous films", "design": {"base": "C", "second": "Si", "second_percent": 38, "third": null, "third_percent": 0, "fourth": null, "fourth_percent": 0, "packing": 95}, "nominal_atomic_percent": {"C": 62.0, "Si": 38.0}, "method": "One cell of this glass, which learned potentials quenched from the melt and DFT then relaxed. One cell's values scatter about the glass's. Springs hindered gas molecules from forming while it was hot, and where there is Si they also hinder any O from bonding to C or H. The density is an input. So fast a quench leaves far more dangling bonds than a real film has, and the composition may really crystallise or unmix. VASP then calculated the cells in r²SCAN+rVV10 at one k-point, without spin. A cell counts as relaxed if no force is over 0.15 eV/Å. A learned potential proposes how the ions follow a strain or a field, and directions in which it slides are pinned. That can leave one cell's modulus a fifth too high. The moduli are Voigt's averages, an upper bound. Neighbours are counted within 0.4 Å of the sum of their covalent radii but not across four-membered rings, and their means are over the atoms other than hydrogen. The mean bond length averages each kind of bond's median, and leaves out bonds to hydrogen. The formation energy is from the elements' crystals and molecules, whose runs had their own cutoff and k-meshes, with no correction. The electrons' responses are plain r²SCAN's. The spectrum is of independent electrons on a finer mesh, with the empty bands raised by HSE06's shift. The index is at 633 nm, from ε∞ in a finite field, with that spectrum's dispersion. A defect's absorption can pull a cell's index below √ε∞.", "check_against_measurements": {"summary": "Against measurements on deposited films, at their measured densities, this method's mean error, and its root-mean-square error in a change, were: Young's modulus 15% high and 31% (9 cases, and 4 with no value); index 31% high and 76% (10 cases, and 7 with no value); dielectric constant κ 4% low and 23% (13 cases, and 1 with no value). Over amorphous materials of all sorts, they were 1% high and 2% for 50 bond lengths, and 1% high and 13% for 53 coordination numbers. The index did no better than predicting no change. No formation energy or thermal conductivity was compared.", "properties": {"Young's modulus": {"bar": "missed, with an error in a change of 31%, against a bar of 22% and 143% for predicting no change", "least_change_taken_as_resolved": "37%"}, "dielectric constant κ": {"bar": "missed, with an error in a change of 23%, against a bar of 15% and 40% for predicting no change", "least_change_taken_as_resolved": "27%"}, "mean bond length": {"bar": "missed, with an error in a change of 2.7% among films, against a bar of 2% and 22% for predicting no change", "least_change_taken_as_resolved": "4%"}, "mean coordination number": {"bar": "missed, with an error in a change of 13% (15% among films), against a bar of 10% and 69% for predicting no change", "least_change_taken_as_resolved": "17%"}}, "failed": {"refractive index": "an error in a change of 76%, against a bar of 3.5% and 18% for predicting no change"}}, "atoms_in_the_cell": {"C": 62, "Si": 38}, "density_g_per_cm3": 2.567, "youngs_modulus_gpa": 208.445, "mean_coordination": 3.54, "mean_bond_length_angstrom": 1.812, "formation_energy_ev_per_atom": 0.396, "pressure_gpa": 0.027, "bulk_modulus_gpa": 124.778, "shear_modulus_gpa": 85.318, "hse06_gap_between_levels_at_gamma_ev": 1.041, "failures": ["It gave no response to a field. Its ε∞ was very uneven or far too large, as a level in the gap can make it, and is left out."], "structure_from_the_learned_potential": {"cubic_cell_side_angstrom": 10.544, "positions_angstrom": {"C": [[9.34, 9.087, 9.175], [6.129, 2.712, 3.451], [1.846, 10.353, 9.769], [2.574, 3.248, 8.644], [7.696, 7.46, 3.535], [7.909, 4.015, 0.001], [7.912, 4.577, 4.688], [0.899, 9.286, 4.354], [7.613, 6.504, 0.189], [4.791, 5.901, 7.504], [3.726, 9.589, 3.983], [4.612, 0.806, 8.645], [0.847, 6.537, 7.045], [4.122, 8.162, 8.271], [5.317, 7.535, 5.931], [3.991, 5.21, 8.417], [7.239, 0.328, 10.324], [3.716, 7.414, 9.637], [10.006, 6.254, 3.304], [9.732, 3.337, 7.838], [1.915, 7.18, 6.379], [9.303, 4.208, 0.008], [1.961, 2.213, 7.83], [8.965, 6.617, 0.196], [2.988, 1.862, 4.718], [9.173, 7.267, 3.589], [5.104, 1.736, 7.591], [0.68, 5.171, 6.713], [7.41, 1.484, 5.447], [5.732, 6.235, 5.477], [2.256, 5.22, 10.041], [6.818, 7.769, 0.358], [1.499, 0.48, 2.114], [8.088, 1.409, 10.5], [2.625, 6.658, 5.293], [3.787, 3.827, 8.19], [4.29, 10.379, 0.916], [1.555, 4.509, 5.776], [1.972, 3.79, 9.875], [10.323, 4.295, 7.346], [5.551, 3.84, 6.404], [5.405, 5.231, 6.41], [0.855, 7.718, 10.159], [9.785, 5.483, 0.062], [4.811, 3.094, 7.389], [9.165, 1.366, 3.194], [4.77, 7.275, 7.291], [5.069, 3.747, 0.213], [0.188, 1.346, 5.962], [2.421, 5.291, 4.962], [5.93, 2.627, 0.114], [3.222, 5.944, 9.355], [3.088, 3.278, 2.419], [5.641, 5.066, 0.18], [7.046, 5.18, 0.063], [9.619, 1.266, 0.141], [2.643, 10.216, 6.7], [2.331, 7.986, 1.98], [6.571, 10.054, 3.049], [9.344, 9.214, 1.848], [8.719, 9.65, 5.103], [7.336, 2.721, 0.033]], "Si": [[9.802, 8.93, 3.88], [7.496, 8.725, 2.016], [9.215, 4.616, 3.456], [4.359, 2.21, 3.363], [2.779, 0.598, 8.321], [1.195, 6.441, 2.525], [1.127, 10.349, 5.699], [4.78, 10.423, 2.677], [1.867, 2.024, 3.155], [9.122, 0.868, 5.112], [10.305, 2.817, 2.843], [0.919, 6.074, 0.321], [7.288, 1.21, 3.489], [5.079, 6.911, 0.381], [1.776, 2.608, 5.927], [7.431, 9.212, 9.571], [0.315, 7.945, 8.386], [2.396, 8.59, 7.427], [6.012, 0.623, 6.391], [6.937, 4.213, 2.685], [6.841, 5.959, 4.114], [2.399, 8.535, 0.054], [10.42, 0.12, 9.382], [3.301, 3.08, 0.596], [7.141, 8.977, 4.603], [5.425, 0.837, 10.391], [2.887, 4.97, 3.162], [0.051, 2.94, 0.34], [10.023, 0.386, 1.825], [4.021, 7.804, 4.541], [2.107, 9.472, 3.068], [6.818, 3.214, 5.197], [3.902, 6.939, 2.391], [0.099, 1.75, 7.767], [2.676, 0.715, 0.647], [9.8, 8.261, 0.298], [3.801, 0.285, 5.357], [5.466, 9.635, 8.187]]}}, "structure_relaxed_by_dft": {"cubic_cell_side_angstrom": 10.544, "positions_angstrom": {"C": [[9.356, 9.05, 9.184], [6.12, 2.744, 3.436], [1.832, 10.333, 9.768], [2.533, 3.265, 8.634], [7.703, 7.485, 3.516], [7.908, 4.01, 10.476], [7.916, 4.605, 4.696], [0.898, 9.315, 4.358], [7.629, 6.493, 0.14], [4.816, 5.916, 7.536], [3.742, 9.586, 3.988], [4.597, 0.811, 8.615], [0.83, 6.536, 7.046], [4.122, 8.171, 8.297], [5.316, 7.538, 5.941], [3.963, 5.224, 8.41], [7.239, 0.321, 10.311], [3.732, 7.41, 9.653], [9.986, 6.254, 3.257], [9.701, 3.331, 7.818], [1.936, 7.157, 6.409], [9.307, 4.192, 10.519], [1.939, 2.214, 7.838], [8.981, 6.596, 0.19], [3.008, 1.878, 4.73], [9.193, 7.281, 3.618], [5.103, 1.756, 7.579], [0.643, 5.176, 6.709], [7.412, 1.499, 5.447], [5.805, 6.256, 5.525], [2.284, 5.205, 10.086], [6.839, 7.779, 0.341], [1.493, 0.471, 2.108], [8.092, 1.402, 10.488], [2.649, 6.641, 5.327], [3.757, 3.843, 8.173], [4.289, 10.36, 0.899], [1.529, 4.502, 5.78], [1.965, 3.789, 9.867], [10.262, 4.315, 7.334], [5.559, 3.859, 6.425], [5.451, 5.25, 6.46], [0.873, 7.668, 10.171], [9.797, 5.46, 0.061], [4.767, 3.112, 7.364], [9.171, 1.378, 3.199], [4.78, 7.288, 7.316], [5.072, 3.764, 0.197], [0.187, 1.358, 5.961], [2.418, 5.281, 4.974], [5.926, 2.633, 0.095], [3.216, 5.952, 9.366], [3.069, 3.256, 2.405], [5.648, 5.077, 0.142], [7.049, 5.179, 10.525], [9.623, 1.252, 0.141], [2.632, 10.221, 6.702], [2.347, 7.961, 2.002], [6.58, 10.067, 3.033], [9.359, 9.213, 1.853], [8.739, 9.652, 5.153], [7.331, 2.719, 0.0]], "Si": [[9.806, 8.936, 3.878], [7.509, 8.711, 1.993], [9.186, 4.629, 3.437], [4.366, 2.217, 3.365], [2.752, 0.597, 8.322], [1.179, 6.43, 2.556], [1.074, 10.324, 5.744], [4.78, 10.44, 2.676], [1.867, 2.005, 3.169], [9.125, 0.884, 5.109], [10.315, 2.83, 2.869], [0.934, 6.038, 0.364], [7.29, 1.239, 3.481], [5.109, 6.928, 0.376], [1.76, 2.603, 5.924], [7.453, 9.19, 9.556], [0.322, 7.919, 8.406], [2.403, 8.59, 7.439], [6.021, 0.654, 6.399], [6.914, 4.253, 2.685], [6.838, 5.988, 4.095], [2.412, 8.512, 0.082], [10.412, 0.105, 9.383], [3.318, 3.069, 0.59], [7.2, 9.008, 4.546], [5.417, 0.829, 10.377], [2.872, 4.954, 3.156], [0.019, 2.927, 0.373], [10.024, 0.382, 1.83], [4.042, 7.799, 4.542], [2.116, 9.463, 3.081], [6.821, 3.224, 5.179], [3.942, 6.913, 2.4], [0.067, 1.753, 7.773], [2.673, 0.701, 0.644], [9.823, 8.237, 0.317], [3.777, 0.279, 5.361], [5.463, 9.624, 8.209]]}}, "run_times": ["melt and quenches on learned NEPs in LAMMPS, and an anneal on PET-MAD-S 1.6, 6 runs (100 atoms): 4,078 to 6,908 s each on 4 vCPUs (AMD EPYC).", "r²SCAN+rVV10 relaxation in VASP, 6 runs (100 atoms): 266 to 499 s each on 16 vCPUs (AMD EPYC, Intel Xeon).", "r²SCAN response to a field in VASP, 3 runs (100 atoms): 971 to 2,431 s each on 16 vCPUs (AMD EPYC, Intel Xeon).", "r²SCAN+rVV10 force constants in VASP, 3 runs (100 atoms): 642 to 882 s each on 16 vCPUs (AMD EPYC).", "r²SCAN+rVV10 elastic constants in VASP, 6 runs (100 atoms): 564 to 854 s each on 16 vCPUs (AMD EPYC, Intel Xeon).", "HSE06 levels in VASP, 4 runs (100 atoms): 52 to 94 s each on 16 vCPUs (AMD EPYC, Intel Xeon).", "r²SCAN optical spectrum in VASP, 4 runs (100 atoms): 338 to 485 s each on 16 vCPUs (AMD EPYC, Intel Xeon).", "r²SCAN response to a field in VASP, with no result: 65 s on 16 vCPUs (AMD EPYC)."]}